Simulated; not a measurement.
{"formula": "Ca3Pt2In", "space_group": "Immm", "property": "electric field gradients and quadrupole couplings", "method": {"name": "r²SCAN", "program": "dft", "known_error": "These runs use's own PAW data, which differ from the ground state's."}, "notes": ["The gradients are for atoms at rest. Vzz is the tensor's principal value of largest size. A coupling is the size of eQVzz/h, for the isotope's tabulated quadrupole moment Q (Stone, IAEA, INDC(NDS)-0833, 2021). A site's number counts its element's sites in the structure's order.", "Spin–orbit coupling is left out, which can move the gradients at and beside Pt and In. In our tests it moved some heavy elements' by next to nothing, and Bi's in Bi₂Se₃ by over half.", "We haven't compared a gradient at Pt with measurement, so the known error doesn't cover it."], "caution": "Some of these results are doubtful; see the notes after them.", "values": {"sites": {"Ca1": {"Vzz_1e21_V_per_m2": -2.59, "asymmetry": 0.4, "isotope": "43Ca", "quadrupole_coupling_size_MHz": 2.55, "highest_NQR_line_MHz": 0.538}, "Ca2": {"Vzz_1e21_V_per_m2": -0.53, "asymmetry": 0.91, "isotope": "43Ca", "quadrupole_coupling_size_MHz": 0.523, "highest_NQR_line_MHz": 0.102}, "Pt": {"Vzz_1e21_V_per_m2": -14.6, "asymmetry": 0.83, "Vzz_axis": "along b"}, "In": {"Vzz_1e21_V_per_m2": 0.91, "asymmetry": 0.41, "isotope": "115In", "quadrupole_coupling_size_MHz": 17.1, "highest_NQR_line_MHz": 2.81}}}, "structure": {"cell": {"a": 4.24, "b": 4.501, "c": 15.339}, "sites": [["Ca", "2a", 0, 0, 0], ["Ca", "4j", 0.5, 0, 0.3204], ["Pt", "4j", 0.5, 0, 0.1271], ["In", "2c", 0.5, 0.5, 0]], "relaxed_in": "r²SCAN", "starting_structure": "a calculated one from the Alexandria database"}, "ground_state": {"method": "r²SCAN", "program": "dft", "energy_above_hull_meV_per_atom": 104, "magnetic_order": "none"}, "notes_on_the_results": {"notes": ["By Löwdin's projections in the DFT code, Pt's d orbitals hold 9.23 electrons, and dxy + dx²−y² − (dxz + dyz)/2 − dz² is +0.03, with z along the axis of Vzz. These counts move charge from anions to cations, so they compare only between sites with like neighbours, and to about 0.03 electron. A positive imbalance makes Vzz more positive, but uneven p orbitals, which aren't counted, often outweigh it.", "The gradient at Pt is what is left of large parts that cancel.", "At Ca1, Ca2 and In, a coarser mesh of k-points may change the gradient by up to a quarter, or by 0.04 × 10²¹ V/m² where it is small.", "Where the asymmetry is near 1, Vzz's sign and axis say little."]}, "run_times": {"this_property": ["r²SCAN single point with electric field gradients (6 atoms, 3,087 k-points): 2.2 min on 4 vCPUs (Intel Xeon).", "r²SCAN single point with electric field gradients on a coarser k-mesh as a check (6 atoms, 1,536 k-points): 40 s on 4 vCPUs (Intel Xeon).", "r²SCAN single point (6 atoms, 576 k-points): 32 s on 4 vCPUs (Intel Xeon).", "Together these used 14 vCPU-minutes."]}}